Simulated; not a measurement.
{"formula": "Sr2FeF6", "space_group": "P2_1/c", "property": "magnetic ordering temperature, exchange couplings and magnons", "method": {"name": "r²SCAN+U (U = 2.5 eV on Fe) fit to collinear orders' energies, with a classical Monte Carlo", "program": "The DFT code and UppASD 6.0.2", "known_error": "On oxides and fluorides with a U it was mostly too low, and came within a quarter of the measured ordering temperature for 7 of 9 in our first test but only 1 of 11 in a second, where it gave 0.1 to 2 times the measured one, and it was far too high for a ferromagnetic iodide."}, "notes": ["These values belong to the calculated collinear order, which may well not be the real one, and another order would have others.", "The couplings are from the energies of collinear orders, with the relaxed crystal held. 18 runs were made, in cells of up to 36 atoms. The k-meshes have 18 to 36 points.", "The model leaves out anisotropy, which can hold a collinear order against a small gain.", "The Curie–Weiss temperature is much rougher than an ordering temperature, and can have the wrong sign where couplings compete.", "A coupling's neighbours are the number of such pairs that an atom of its first site has, on average.", "With the same couplings, quantum spins S would have mean-field and Curie–Weiss temperatures (S + 1)/S times as large as these classical ones.", "With a U the couplings and magnons may still be too strong. Classical spins order too low, which can hide that in the temperature.", "The remaining notes are on the crystal's structure and ground state.", "In our tests on five chlorides and bromides, the gap in r²SCAN with a U was up to 1.5 eV too narrow. We have tested no fluoride, whose gap may be several eV too narrow.", "r²SCAN+U can choose the wrong magnetic order, or give one to a crystal that really has none."], "caution": "Some of these results are doubtful; see the notes after them.", "values": {"curie_temperature_K": null, "mean_field_temperature_K": null, "curie_weiss_temperature_K": -0.1, "model_keeps_the_order": false, "magnon_bandwidth_meV": null, "mean_spins_with_what_they_induce_μB": {"Fe": 4.0}, "chief_couplings": [{"pair": "Fe–Fe", "distance_Å": 5.44, "neighbours": 2, "J_meV": 0.02}, {"pair": "Fe–Fe", "distance_Å": 5.59, "neighbours": 4, "J_meV": -0.01}, {"pair": "Fe–Fe", "distance_Å": 5.82, "neighbours": 4, "J_meV": 0.0}, {"pair": "Fe–Fe", "distance_Å": 6.59, "neighbours": 2, "J_meV": 0.0}, {"pair": "Fe–Fe", "distance_Å": 7.56, "neighbours": 2, "J_meV": 0.0}, {"pair": "Fe–Fe", "distance_Å": 9.02, "neighbours": 2, "J_meV": 0.0}]}, "structure": {"cell": {"a": 5.436, "b": 6.588, "c": 9.025, "beta": 123.25}, "sites": [["Sr", "4e", 0.2843, 0.1063, 0.7405], ["Fe", "2a", 0, 0, 0], ["F", "4e", 0.1201, 0.0453, 0.2475], ["F", "4e", 0.2008, 0.7077, 0.0641], ["F", "4e", 0.3727, 0.1516, 0.0519]], "relaxed_in": "r²SCAN+U (U = 2.5 eV on Fe)", "starting_structure": "a calculated one from the Alexandria database"}, "ground_state": {"method": "r²SCAN+U", "program": "dft", "energy_above_hull_meV_per_atom": 66, "magnetic_order": "ferromagnetic", "kind_of_order_is_decided_in_this_method": false}, "notes_on_the_results": {"notes": ["They are fitted to E = −Σ J e·e over pairs of unit vectors, so a positive J favours parallel spins. There are 7 couplings, out to 9.0 Å, which take in those of longer bonds. Of the couplings, 1 is too small to tell from none, and taken as none. The fit has no separate term for one bond within that reach, at 8.54 Å, so its coupling is either missing or taken in by others. The fit misses the energies by 0.00 meV per spin, where those energies span 0.09 meV per spin. One of the orders lies 0.06 meV per spin below the calculated order.", "All of one atom's couplings add up to: Fe −0.03 meV.", "Cooled in UppASD, the model ends in another collinear order, 0.06 meV per spin below this order. In that state the Fe–Fe pairs at 5.59 Å that are parallel in this order have a mean cosine of −1.00, and the Fe–Fe pairs at 5.82 Å that are parallel in this order have a mean cosine of −1.00.", "In a classical Monte Carlo (UppASD) the cooled state orders at 0.29 K, against 0.39 K in mean field. Since that state isn't the collinear order that was calculated, neither of its temperatures is given as a value.", "The remaining notes are on the crystal's structure and ground state.", "The magnetic order is undecided, since the lowest states are too close to rank with confidence."]}, "run_times": {"this_property": ["r²SCAN+U single point, 17 runs (spin-polarised): from 12 s (18 atoms, 36 k-points) to 22 s (36 atoms, 24 k-points) on 16 vCPUs (AMD EPYC), summing to 5.0 min.", "r²SCAN+U single point (18 atoms, 36 k-points, spin-polarised): 22 s on 4 vCPUs (AMD EPYC).", "UppASD, classical Heisenberg Monte Carlo temperature scan with the model's ground state (2 spins and 16 couplings per cell, supercells of some thousands of spins): 35 s on 16 vCPUs (AMD EPYC).", "Together these used 92 vCPU-minutes."]}}